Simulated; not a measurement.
{"formula": "C19H12CoN4O4", "space_group": "Cc", "property": "Bader charges", "method": {"name": "r²SCAN+rVV10, with Bader's analysis of the density", "program": "our DFT code", "known_error": "In our tests on over 100 crystals, our DFT code's and VASP's mean charges of an element differed by 0.01 e in the median, and by about 0.3 e at most, in perchlorates, where our DFT code's match a calculation with all the electrons."}, "notes": ["Sites are numbered by element in the order of the structure's list, and are given only where an element's atoms differ by 0.05 e or more.", "A Bader charge is not an oxidation state: in a salt it's usually smaller, and in an alloy it also counts how the atoms share the space.", "Our own script averages the atoms' charges, and gives any maximum of the density on a bond between two like atoms of a non-metal or metalloid to those atoms.", "The remaining notes are on the crystal's structure and ground state.", "Without a U, the gap in r²SCAN+rVV10 of a compound with moments on an open d shell can be several times too narrow.", "r²SCAN+rVV10 can choose the wrong magnetic order, or give one to a crystal that really has none."], "caution": "The crystal's structure or ground state is in some doubt; see the notes after the results.", "structure": {"cell": {"a": 9.929, "b": 23.45, "c": 7.774, "beta": 118.75}, "sites": [["Co", "4a", 0.0019, 0.1116, -0.008], ["C", "4a", 0.0083, 0.4353, 0.5863], ["C", "4a", 0.0154, 0.2925, 0.0529], ["C", "4a", 0.0218, 0.2336, 0.0794], ["C", "4a", 0.0814, 0.4489, 0.1506], ["C", "4a", 0.0827, 0.2072, 0.273], ["C", "4a", 0.1326, 0.1218, 0.4396], ["C", "4a", 0.1306, 0.2382, 0.4455], ["C", "4a", 0.1478, 0.4547, 0.6056], ["C", "4a", 0.185, 0.487, 0.1396], ["C", "4a", 0.1817, 0.1493, 0.6182], ["C", "4a", 0.182, 0.2085, 0.62], ["C", "4a", 0.2488, 0.4156, 0.5735], ["C", "4a", 0.2546, 0.0459, 0.0764], ["C", "4a", 0.3314, 0.4674, 0.1633], ["C", "4a", 0.4063, 0.0268, 0.0993], ["C", "4a", 0.3988, 0.2237, 0.2075], ["C", "4a", 0.4098, 0.2818, 0.2444], ["C", "4a", 0.4442, 0.0313, 0.6314], ["C", "4a", 0.453, 0.1859, 0.3645], ["O", "4a", 0.1671, 0.0093, 0.0869], ["O", "4a", 0.2209, 0.0988, 0.0455], ["O", "4a", 0.2153, 0.3644, 0.5283], ["O", "4a", 0.3825, 0.4167, 0.2115], ["N", "4a", 0.0866, 0.1499, 0.2717], ["N", "4a", 0.377, 0.4375, 0.5817], ["N", "4a", 0.4136, 0.4935, 0.6308], ["N", "4a", 0.4705, 0.3029, 0.4266], ["H", "4a", 0.0591, 0.3202, 0.1797], ["H", "4a", 0.1136, 0.4045, 0.1801], ["H", "4a", 0.1292, 0.0756, 0.4308], ["H", "4a", 0.1303, 0.2843, 0.4468], ["H", "4a", 0.2161, 0.1247, 0.7509], ["H", "4a", 0.2196, 0.2322, 0.7552], ["H", "4a", 0.3479, 0.2078, 0.0586], ["H", "4a", 0.3649, 0.0601, 0.6444], ["H", "4a", 0.3696, 0.3132, 0.1276], ["H", "4a", 0.4442, 0.1403, 0.3383], ["H", "4a", 0.4808, 0.1096, 0.0574], ["H", "4a", 0.5166, 0.4963, 0.1378]], "relaxed_in": "r²SCAN+rVV10", "starting_structure": "a measured one from the Crystallography Open Database"}, "values": {"mean_charges_e": {"Co": 1.38, "C": 0.34, "O": -1.26, "N": -1.1, "H": 0.13}, "charges_of_unlike_sites_e": {"C1": -0.02, "C2": -0.02, "C3": 0.52, "C4": -0.02, "C5": 0.54, "C6": 0.54, "C7": -0.03, "C8": -0.02, "C9": -0.02, "C10": -0.04, "C11": -0.03, "C12": 1.47, "C13": 1.71, "C14": 1.42, "C15": -0.02, "C16": -0.02, "C17": 0.53, "C18": -0.02, "C19": -0.02, "N1": -1.31, "N2": -0.84, "N3": -0.91, "N4": -1.32, "H1": 0.09, "H2": 0.09, "H3": 0.12, "H4": 0.16, "H5": 0.11, "H6": 0.06, "H7": 0.07, "H8": 0.08, "H9": 0.11, "H10": 0.1, "H11": 0.09, "H12": 0.53}, "mean_basin_volumes_Å3": {"Co": 10.2, "C": 9.8, "O": 17.0, "N": 12.2, "H": 5.8}}, "ground_state": {"method": "r²SCAN+rVV10", "program": "our DFT code", "energy_above_hull_meV_per_atom": 221, "magnetic_order": "ferromagnetic", "kind_of_order_is_decided_in_this_method": false}, "notes_on_the_results": {"notes": ["The basins leave out 4% of the cell, where the density is under 0.001 electrons per bohr³.", "The remaining notes are on the crystal's structure and ground state.", "The magnetic order is undecided, since the lowest states are too close to rank with confidence."]}, "run_times": {"this_property": ["Our DFT code, r²SCAN+rVV10 single point with Bader charges (80 atoms, 48 k-points, spin-polarised): 4.7 min on 16 vCPUs (AMD EPYC)."]}}